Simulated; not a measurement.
{"formula": "Bi4Ti3O12", "space_group": "I4/mmm", "property": "quasiparticle band gap", "method": {"name": "G₀W₀ from r²SCAN with the DFT code's correction for the incomplete basis, without phonons or spin–orbit coupling, but for the values that name the coupling", "program": "The DFT code, with the basis correction from", "known_error": "In our tests on 28 compounds of Ti, V or Cr, G₀W₀ from r²SCAN with the basis correction and the self-energy's diagonal alone missed 9 measured band gaps by 0.3 eV on average (by 6% in the median) and by 0.9 at worst, and was too wide in 7 and too narrow in 2. It lay from 0.27 eV below to 2.61 eV above the 19 measured optical gaps, which excitons can lower, and differed from them by 32% in the median. Spin–orbit coupling was included in 24 of those tests."}, "notes": ["For the gap with spin–orbit coupling, each band edge is moved as the coupling moves it in r²SCAN.", "Coordinates of k are in the reciprocal axes of the conventional cell."], "structure": {"cell": {"a": 3.811, "c": 32.764}, "sites": [["Bi", "4e", 0, 0, 0.2886], ["Bi", "4e", 0, 0, 0.4332], ["Ti", "2a", 0, 0, 0], ["Ti", "4e", 0, 0, 0.128], ["O", "4c", 0, 0.5, 0], ["O", "4d", 0, 0.5, 0.25], ["O", "4e", 0, 0, 0.0598], ["O", "4e", 0, 0, 0.1822], ["O", "8g", 0, 0.5, 0.1156]], "relaxed_in": "r²SCAN", "starting_structure": "a calculated one from the Materials Project"}, "values": {"band_gap_eV": 2.57, "gap_type": "indirect", "valence_top_at": "zone-boundary point k = (0.5, 0.5, 0)", "conduction_bottom_at": "Γ", "least_direct_gap_eV": 3.41, "least_direct_gap_at": "Γ", "numerical_error_eV": 0.25, "quasiparticle_weight_at_valence_top": 0.73, "quasiparticle_weight_at_conduction_bottom": 0.82, "gap_between_the_same_states_in_r²SCAN_eV": 1.99, "gap_between_the_same_states_with_bare_exchange_eV": 10.5, "band_gap_with_spin_orbit_eV": 2.13, "least_direct_gap_with_spin_orbit_eV": 2.94}, "measured": ["Measured on Bi4Ti3O12 (phase not stated): band gap 3.1 eV."], "ground_state": {"method": "r²SCAN", "program": "dft", "energy_above_hull_meV_per_atom": 58, "band_gap_eV": 1.98, "band_gap_with_spin_orbit_eV": 1.54, "magnetic_order": "none"}, "notes_on_the_results": {"notes": ["On 25 k-points, with the screening and the empty bands cut off at 100 eV, G₀W₀'s gap is an unconverged 2.13 eV between the final edge states. Extrapolating the mesh, from 9 and 25 points, changes that by 0.00 eV. The DFT code's own correction for the incomplete basis, taken from two further runs on that finer mesh, one without it and one with it and with the program's own choice of bands and screening cutoff, changes it by +0.44 eV. An edge lies between the mesh's points, where the correction is interpolated. The numerical error is about ±0.25 eV, mostly from the basis. The basis's share of that error isn't measured for this crystal, but is taken as 40% of the correction, and at least 0.25 eV.", "The compact d levels of Ti converge very slowly with the basis in GW, so where they form a band edge, the gap rests on the DFT code's correction for that basis, and may be off by a few tenths of an eV. Its accuracy isn't established for Ti, where the error may be larger.", "As is usual, this G₀W₀ takes only the self-energy's diagonal, and linearises the quasiparticle equation. The weights Z are from the runs without the basis correction.", "The DFT code gives the quasiparticle levels and their correction for the basis, and our own scripts extrapolate them in k-points and interpolate them onto a denser mesh of k-points.", "The remaining notes are on the crystal's structure and ground state.", "The crystal lies 58 meV per atom above another structure of this formula, one from the Materials Project in space group Pc."]}, "run_times": {"this_property": ["G₀W₀@r²SCAN quasiparticle energies with their ground state, 2 runs (19 atoms, 624 bands, 100 eV screening cutoff): 23 s (9 k-points) and 46 s (25 k-points) on 4 vCPUs (AMD EPYC).", "r²SCAN single point with band energies, 2 runs (19 atoms, 49 k-points): 9 s (bands at 1 k-point) and 13 s (bands at 8 k-points) on 4 vCPUs (AMD EPYC).", "G₀W₀@r²SCAN quasiparticle energies without the basis correction, with their ground state (19 atoms, 25 k-points, 624 bands, 100 eV screening cutoff): 2.1 min on 4 vCPUs (Intel Xeon).", "G₀W₀@r²SCAN quasiparticle energies with the basis correction, with their ground state (19 atoms, 25 k-points, 415 bands, 101 eV screening cutoff): 1.9 min on 4 vCPUs (Intel Xeon).", "r²SCAN+SOC single point with band energies (19 atoms, 49 k-points, with a search for the band edges over many further k-points): 32 s on 16 vCPUs (AMD EPYC).", "Together these used 31 vCPU-minutes."]}}